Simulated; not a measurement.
{"material": "amorphous Si₉₂Ca₈ oxynitride with 64% N", "family": "silicate glasses and oxynitrides", "design": {"base": "Si", "second": "Ca", "second_percent": 8, "third": null, "third_percent": 0, "fourth": null, "fourth_percent": 0, "nitrogen": 64}, "nominal_atomic_percent": {"Ca": 3.26, "N": 37.93, "O": 21.33, "Si": 37.48}, "method": "One cell of this glass, which learned potentials quenched from the melt and DFT then relaxed. One cell's values scatter about the glass's. Springs kept the hot anions from pairing. So fast a quench leaves more disorder than a real glass has, and the composition may really crystallise or unmix. VASP then calculated the cells in r²SCAN+rVV10 at one k-point, without spin. A cell counts as relaxed if no force is over 0.15 eV/Å. A learned potential proposes how the ions follow a strain or a field, and directions in which it slides are pinned. That can leave one cell's modulus a fifth too high. The moduli are Voigt's averages, an upper bound. Neighbours are counted within 1.32 times the cation's usual distance to its three nearest anions, and their means are over the cations. The mean bond length averages each kind of bond's median. The formation energy is from the elements' crystals and molecules, whose runs had their own cutoff and k-meshes, with no correction. The electrons' responses are plain r²SCAN's. The spectrum is of independent electrons on a finer mesh, with the empty bands raised by HSE06's shift. Tauc's line is fitted where α is 30,000 to 200,000 per cm, and no gap is given where it ends well below the cells' lowest transitions. The index is at 633 nm, from ε∞ in a finite field, with that spectrum's dispersion.", "check_against_measurements": {"summary": "Against measurements on dense films and bulk glasses of oxides and oxynitrides, this method's mean error, and its root-mean-square error in a change, were: density 1% low and 5% (45 cases); Young's modulus 18% low and 21% (29 cases); index 1% high and 3% (34 cases); dielectric constant κ 3% low and 37% (76 cases); Tauc gap 13% low and 23% (31 cases, and 1 with no value). Over amorphous materials of all sorts, they were 1% high and 2% for 50 bond lengths, and 1% high and 13% for 53 coordination numbers. No formation energy or thermal conductivity was compared.", "properties": {"density": {"bar": "met", "least_change_taken_as_resolved": "12%"}, "Young's modulus": {"bar": "missed, with an error in a change of 21% (23% among films), against a bar of 11% and 64% for predicting no change", "least_change_taken_as_resolved": "26%"}, "refractive index": {"bar": "missed, with an error in a change of 4.1% among films, against a bar of 3.5% and 19% for predicting no change", "least_change_taken_as_resolved": "7%"}, "dielectric constant κ": {"bar": "missed, with an error in a change of 37% (45% among films), against a bar of 15% and 90% for predicting no change", "least_change_taken_as_resolved": "45%"}, "Tauc gap": {"bar": "missed, with an error in a change of 23%, against a bar of 9% and 39% for predicting no change", "least_change_taken_as_resolved": "26%"}, "mean bond length": {"bar": "missed, with an error in a change of 2.7% among films, against a bar of 2% and 22% for predicting no change", "least_change_taken_as_resolved": "4%"}, "mean coordination number": {"bar": "missed, with an error in a change of 13% (15% among films), against a bar of 10% and 69% for predicting no change", "least_change_taken_as_resolved": "17%"}}}, "atoms_in_the_cell": {"Ca": 3, "N": 38, "O": 22, "Si": 38}, "density_g_per_cm3": 2.733, "youngs_modulus_gpa": 152.737, "mean_coordination": 4.195, "mean_bond_length_angstrom": 1.812, "formation_energy_ev_per_atom": -1.694, "static_dielectric_constant": 7.038, "refractive_index": 1.826, "tauc_gap_ev": 4.7, "bulk_modulus_gpa": 106.043, "shear_modulus_gpa": 60.612, "electronic_dielectric_constant": 3.252, "hse06_gap_between_levels_at_gamma_ev": 4.047, "failures": [], "structure_from_the_learned_potential": {"cubic_cell_side_angstrom": 10.803, "positions_angstrom": {"Ca": [[1.612, 1.709, 7.546], [2.69, 5.281, 6.567], [1.172, 8.724, 7.302]], "N": [[3.491, 1.428, 9.152], [2.5, 5.483, 0.576], [0.349, 5.662, 9.677], [9.925, 3.584, 3.706], [7.453, 2.857, 10.153], [3.562, 9.001, 7.287], [4.59, 4.867, 2.192], [1.221, 0.398, 0.233], [4.402, 0.773, 6.498], [0.142, 3.949, 0.953], [6.735, 4.734, 8.358], [4.681, 6.294, 7.337], [4.648, 9.495, 1.681], [5.88, 3.245, 5.936], [1.134, 1.886, 5.049], [9.32, 8.06, 2.875], [6.129, 2.775, 1.694], [0.53, 6.421, 2.092], [6.97, 0.261, 0.436], [9.506, 7.111, 8.155], [4.609, 4.048, 10.264], [4.697, 6.961, 0.307], [1.873, 4.267, 3.222], [6.938, 4.589, 3.667], [3.276, 2.174, 1.168], [4.367, 2.931, 3.942], [6.752, 7.222, 9.332], [7.146, 7.422, 6.919], [2.483, 6.829, 8.683], [9.467, 8.174, 5.638], [8.793, 5.747, 5.437], [8.325, 9.419, 8.971], [1.978, 3.736, 9.515], [6.992, 8.183, 1.246], [8.876, 5.279, 2.282], [2.4, 0.126, 3.022], [6.702, 5.275, 0.527], [0.128, 8.845, 9.769]], "O": [[0.716, 6.354, 6.42], [8.201, 2.679, 7.505], [5.752, 2.329, 8.245], [0.983, 8.049, 4.116], [0.72, 1.947, 2.444], [5.968, 10.714, 8.715], [3.159, 3.16, 6.484], [10.654, 10.298, 4.234], [9.357, 7.027, 0.235], [4.277, 5.246, 4.718], [2.679, 8.776, 10.755], [0.782, 8.955, 1.642], [8.748, 2.367, 1.54], [7.024, 7.61, 4.132], [7.18, 9.945, 2.91], [8.796, 0.818, 9.387], [0.02, 10.722, 7.875], [5.062, 0.736, 2.903], [4.268, 9.625, 4.542], [2.051, 10.325, 5.707], [2.986, 7.657, 2.379], [10.154, 3.034, 9.211]], "Si": [[3.684, 10.064, 6.012], [4.328, 2.355, 5.77], [4.174, 5.331, 0.596], [6.205, 6.315, 7.915], [10.276, 8.709, 4.212], [6.329, 9.826, 1.495], [8.714, 4.829, 3.988], [1.392, 7.79, 2.565], [7.978, 7.894, 8.344], [4.798, 1.022, 8.244], [6.421, 6.976, 0.179], [7.326, 10.666, 9.58], [9.615, 3.671, 1.983], [2.048, 5.587, 9.69], [1.867, 1.108, 1.595], [0.714, 2.889, 3.801], [3.995, 10.302, 3.078], [6.301, 4.484, 2.031], [9.692, 6.713, 1.814], [9.983, 6.653, 6.475], [3.784, 7.524, 7.941], [7.66, 8.384, 2.829], [1.315, 4.991, 1.71], [3.76, 8.199, 1.009], [10.308, 7.134, 9.699], [1.235, 9.558, 0.181], [8.673, 2.449, 9.039], [6.329, 4.181, 9.974], [3.525, 4.417, 3.461], [7.928, 7.309, 5.437], [3.361, 2.746, 10.188], [7.333, 1.955, 0.824], [4.631, 2.168, 2.288], [0.341, 3.983, 10.065], [9.923, 10.092, 9.004], [1.297, 0.317, 4.428], [6.686, 3.315, 7.406], [5.611, 4.196, 4.616]]}}, "structure_relaxed_by_dft": {"cubic_cell_side_angstrom": 10.798, "positions_angstrom": {"Ca": [[1.622, 1.704, 7.53], [2.688, 5.282, 6.548], [1.18, 8.72, 7.309]], "N": [[3.479, 1.414, 9.149], [2.503, 5.49, 0.566], [0.347, 5.649, 9.649], [9.931, 3.595, 3.706], [7.459, 2.854, 10.153], [3.576, 9.001, 7.29], [4.59, 4.856, 2.188], [1.199, 0.404, 0.236], [4.408, 0.771, 6.496], [0.144, 3.956, 0.945], [6.731, 4.726, 8.359], [4.672, 6.272, 7.332], [4.639, 9.48, 1.689], [5.879, 3.252, 5.95], [1.142, 1.89, 5.049], [9.315, 8.061, 2.869], [6.134, 2.774, 1.694], [0.522, 6.42, 2.092], [6.967, 0.266, 0.439], [9.504, 7.113, 8.145], [4.607, 4.038, 10.26], [4.693, 6.963, 0.308], [1.878, 4.266, 3.218], [6.932, 4.592, 3.677], [3.281, 2.162, 1.165], [4.38, 2.931, 3.947], [6.737, 7.229, 9.319], [7.136, 7.413, 6.909], [2.477, 6.842, 8.677], [9.458, 8.17, 5.633], [8.786, 5.747, 5.43], [8.327, 9.421, 8.955], [1.981, 3.732, 9.51], [6.985, 8.196, 1.239], [8.858, 5.272, 2.275], [2.393, 0.128, 3.023], [6.689, 5.282, 0.524], [0.128, 8.843, 9.761]], "O": [[0.718, 6.353, 6.41], [8.197, 2.656, 7.505], [5.741, 2.316, 8.253], [0.978, 8.059, 4.115], [0.724, 1.957, 2.442], [5.957, 10.691, 8.719], [3.159, 3.163, 6.488], [10.644, 10.306, 4.234], [9.348, 7.015, 0.226], [4.276, 5.252, 4.716], [2.674, 8.782, 10.756], [0.773, 8.955, 1.636], [8.76, 2.356, 1.545], [7.019, 7.604, 4.116], [7.173, 9.949, 2.921], [8.809, 0.81, 9.408], [0.035, 10.72, 7.868], [5.059, 0.729, 2.89], [4.26, 9.615, 4.537], [2.052, 10.321, 5.711], [2.972, 7.642, 2.377], [10.157, 3.019, 9.199]], "Si": [[3.687, 10.059, 6.008], [4.331, 2.358, 5.778], [4.178, 5.33, 0.593], [6.199, 6.308, 7.909], [10.263, 8.717, 4.213], [6.311, 9.84, 1.51], [8.702, 4.821, 3.986], [1.379, 7.79, 2.563], [7.971, 7.892, 8.332], [4.789, 1.006, 8.244], [6.414, 6.983, 0.173], [7.319, 10.649, 9.581], [9.623, 3.668, 1.982], [2.047, 5.587, 9.675], [1.864, 1.11, 1.594], [0.72, 2.895, 3.802], [3.985, 10.293, 3.076], [6.308, 4.486, 2.034], [9.678, 6.706, 1.812], [9.974, 6.65, 6.471], [3.787, 7.515, 7.933], [7.658, 8.387, 2.816], [1.319, 4.997, 1.704], [3.751, 8.189, 1.013], [10.304, 7.124, 9.686], [1.225, 9.557, 0.176], [8.674, 2.438, 9.042], [6.324, 4.174, 9.975], [3.529, 4.415, 3.455], [7.919, 7.31, 5.428], [3.357, 2.735, 10.182], [7.343, 1.956, 0.833], [4.635, 2.169, 2.284], [0.346, 3.975, 10.052], [9.927, 10.102, 9.007], [1.293, 0.323, 4.432], [6.68, 3.3, 7.416], [5.612, 4.202, 4.632]]}}, "run_times": ["melt and quench on the learned potential PET-MAD-S 1.6 (with VASP's single points, to correct its pressure), 6 runs (98 to 101 atoms): 5,534 to 6,002 s each on 4 vCPUs (AMD EPYC).", "r²SCAN+rVV10 relaxation in VASP, 6 runs (98 to 101 atoms): 183 to 609 s each on 16 vCPUs (AMD EPYC, Intel Xeon).", "r²SCAN response to a field in VASP, 4 runs (98 to 101 atoms): 555 to 1,166 s each on 16 vCPUs (AMD EPYC, Intel Xeon).", "r²SCAN+rVV10 force constants in VASP, 4 runs (98 to 101 atoms): 248 to 590 s each on 16 vCPUs (AMD EPYC, Intel Xeon).", "r²SCAN+rVV10 elastic constants in VASP, 6 runs (98 to 101 atoms): 522 to 1,004 s each on 16 vCPUs (AMD EPYC, Intel Xeon).", "HSE06 levels in VASP, 4 runs (98 to 101 atoms): 78 to 124 s each on 16 vCPUs (AMD EPYC, Intel Xeon).", "r²SCAN optical spectrum in VASP, 4 runs (98 to 101 atoms): 450 to 611 s each on 16 vCPUs (AMD EPYC, Intel Xeon)."]}